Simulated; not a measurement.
{"formula": "Pt3Te8", "space_group": "R-3", "property": "relaxed structure and formation energy", "method": {"name": "r²SCAN+rVV10", "program": "our DFT code", "known_error": "On compounds with a large volume per atom in our tests, it missed measured formation enthalpies by 0.06 eV per atom and volumes by 1.7% on average. Its competing phases and elements may have used one too. Put on one zero, their energies agreed within 0.13 meV per atom in nine of ten, but about one magnetic run in fifty ended in another state."}, "notes": ["A learned potential took the relaxation's first steps, and DFT finished it. No distortion of lower symmetry was looked for, except any that an order of spins or orbitals brings, so the crystal may be unstable against one.", "The values with spin–orbit coupling rest on a further run, with no atom moved. All the others leave it out. In our tests on six compounds, our DFT code and VASP differed by 0.01 eV per atom on average in the coupling's effect on the formation energy.", "The hull is built from a list of measured and predicted phases of these elements, in the same method. Most of those were relaxed by a learned potential and then loosely by DFT, which in a few left the potential's cell as it was.", "In our tests the cohesive energies of 22 transition metals missed by 0.4 eV per atom on average, and a compound carries its elements' errors in proportion.", "The states at the Fermi level are averaged over about 0.1 eV.", "A label such as Te1 counts that element's sites, in the structure's order.", "The formation energy is relative to fcc Pt and trigonal Te.", "Our list of phases has no other structure of this formula, so none was compared."], "values": {"formation_energy_eV_per_atom": -0.266, "energy_above_hull_meV_per_atom": 84, "cohesive_energy_eV_per_atom": 3.76, "band_gap_eV": 0.0, "states_at_fermi_level_per_eV_per_atom": 0.51, "unenhanced_sommerfeld_coefficient_mJ_per_K2_per_mol_of_atoms": 1.2, "density_g_per_cm3": 9.66, "volume_Å3_per_atom": 25.09, "magnetic_order": "none", "formation_energy_with_spin_orbit_eV_per_atom": -0.242, "band_gap_with_spin_orbit_eV": 0.0, "states_at_fermi_level_with_spin_orbit_per_eV_per_atom": 0.52, "dimensions_of_bonding": 3, "is_polar": false, "nearest_neighbours_Å": {"Pt–Te": 2.67}, "neighbours": {"Pt": "6 Te (2 at 2.67, 2 at 2.73 and 2 at 2.77 Å) [PtTe₆ octahedron, angles 81 to 99°]", "Te1": "3 Pt at 2.73 Å and 1 Te at 3.00 Å", "Te2": "2 Pt at 2.67 and 2.77 Å and 1 Te at 3.05 Å"}, "lowest_mixture_of_other_formulas": [{"formula": "PtTe2", "space_group": "P-3m1", "share_of_atoms": 0.818, "formation_energy_eV_per_atom": -0.427, "structure_is_from": "the Materials Project"}, {"formula": "Te", "share_of_atoms": 0.182}], "energy_above_that_mixture_meV_per_atom": 84}, "structure": {"cell": {"a": 9.381, "c": 10.864}, "sites": [["Pt", "9d", 0.5, 0, 0.5], ["Te", "6c", 0, 0, 0.1382], ["Te", "18f", 0.0042, 0.2466, 0.6091]], "relaxed_in": "r²SCAN+rVV10", "before_relaxation": {"source": "a calculated one from the Alexandria database", "space_group": "R-3", "cell": {"a": 9.501, "c": 10.874}, "sites": [["Pt", "9d", 0.5, 0, 0.5], ["Te", "6c", 0, 0, 0.137], ["Te", "18f", 0.0041, 0.2459, 0.6045]]}}, "notes_on_the_results": {"notes": ["Through its 6 Te, Pt shares corners with 8 Pt (Pt–Te–Pt 112 to 119°).", "No lower state came from starting with parallel or opposed spins."]}, "run_times": {"relaxation_and_ground_state": ["The learned potential PET-MAD, first guess at the structure, which DFT may not use (11 atoms): 12 s on 4 vCPUs (AMD EPYC).", "Our DFT code, r²SCAN+rVV10 single point, 8 runs: from 4 s (11 atoms, 128 k-points, light settings) to 29 s (22 atoms, 4×4×4 k-mesh, spin-polarised, light settings) on 16 vCPUs, summing to 1.9 min.", "Our DFT code, r²SCAN+rVV10 single point (11 atoms, 128 k-points, spin-polarised, light settings): 22 s on 4 vCPUs (AMD EPYC).", "Our DFT code, r²SCAN+rVV10 relaxation, 2 runs (11 atoms): 15 s (324 k-points, 7 steps) and 19 s (128 k-points, 6 steps) on 16 vCPUs.", "Our DFT code, r²SCAN+rVV10 single point with band energies (11 atoms, 196 k-points, bands at 148 k-points): 3 s on one H100 GPU.", "Our DFT code, r²SCAN+rVV10 single point with density of states (11 atoms, 81 k-points, 648-point k-mesh for the density of states): 18 s on 16 vCPUs (AMD EPYC).", "Our DFT code, r²SCAN+rVV10+SOC single point with density of states (11 atoms, 81 k-points, 648-point k-mesh for the density of states): 74 s on 16 vCPUs (Intel Xeon).", "Together these used 67 vCPU-minutes and 3 s of an H100."]}}